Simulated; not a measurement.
{"formula": "Rb3Ag2PuCl9", "space_group": "C2/m", "property": "magnetic ground state among collinear orders", "method": {"name": "r²SCAN+U (U = 1 eV on Pu)", "program": "dft", "known_error": "Our tests don't give its error for the magnetic order of a compound of Np or Pu, and it can choose the wrong order, or give one to a crystal that really has none."}, "notes": ["The moments are spins alone, and a site's is that within a sphere whose radius is about 0.4 of its atom's shortest bond.", "A label such as Cl2 counts that element's sites, in the structure's order.", "The values with spin–orbit coupling rest on a further run, with no atom moved and the spins started along c. All the others leave it out. A small change in an actinide's spin doesn't show that the coupling matters little.", "The polarisation is averaged over about 0.1 eV.", "The moments on plutonium are the spins alone, without the orbital moment, which opposes the spin and is usually as large or larger. The real moments on plutonium, and their order, may be quite different, or they may vanish. With five 5f electrons plutonium's real moment is about 1 μB at most, and with six it is zero, so a larger spin here doesn't mean a larger real moment."], "caution": "Some of these results are doubtful; see the notes after them.", "structure": {"cell": {"a": 12.685, "b": 7.529, "c": 9.346, "beta": 91.52}, "sites": [["Rb", "2a", 0, 0, 0], ["Rb", "4i", 0.3286, 0, 0.2785], ["Ag", "4i", 0.3319, 0, 0.8422], ["Pu", "2c", 0, 0, 0.5], ["Cl", "2b", 0, 0.5, 0], ["Cl", "4e", 0.25, 0.25, 0], ["Cl", "4i", 0.1946, 0, 0.6158], ["Cl", "8j", 0.0609, 0.2422, 0.3162]], "relaxed_in": "r²SCAN+U (U = 1 eV on Pu)", "starting_structure": "a calculated one from the Alexandria database"}, "values": {"magnetic_order": "ferromagnetic", "kind_of_order_is_decided_in_this_method": false, "net_moment_μB_per_formula_unit": 4.0, "magnetisation_T": 0.1, "site_moments_μB": {"Ag": -0.12, "Pu": 4.27, "Cl2": -0.04, "Cl1": -0.09, "Cl4": -0.03}, "spin_polarisation_at_fermi_level_percent": 85, "whole_band_gap_of_the_insulating_spin_eV": 2.29, "with_spin_orbit": {"sizes_of_spin_moments_μB": {"Pu": 4.01}, "net_spin_moment_μB_per_formula_unit": 3.87}, "without_it_on_the_same_k_points": {"sizes_of_spin_moments_μB": {"Pu": 4.27}, "net_spin_moment_μB_per_formula_unit": 4.01}, "list_of_orders": [{"order": "spins opposed in all of the Pu–Pu pairs at 7.38 Å and all at 9.35 Å", "energy_meV_per_magnetic_atom": -1.2}, {"order": "parallel spins", "energy_meV_per_magnetic_atom": 0}, {"order": "spins opposed in all of the Pu–Pu pairs at 7.38 Å and none at 9.35 Å", "energy_meV_per_magnetic_atom": 1.2}, {"order": "spins opposed in none of the Pu–Pu pairs at 7.38 Å and all at 9.35 Å", "energy_meV_per_magnetic_atom": 6.2}]}, "ground_state": {"method": "r²SCAN+U", "program": "dft", "energy_above_hull_meV_per_atom": 29}, "notes_on_the_results": {"notes": ["By their coarse meshes of k-points, the list's energies can be several meV off.", "The crystal's relaxation moved far from the starting structure.", "The crystal's relaxation began in space group P-3m1 with 15 atoms in the primitive cell, and didn't keep that symmetry.", "The magnetic order is undecided, since the lowest states are too close to rank with confidence. One of them has opposed spins and no net moment, and the values are for another.", "This is the lowest state found from eight collinear starts. The list's distances and energies, per Pu, are from rougher runs with fewer k-points, on the structure relaxed from parallel spins. With the full k-points, and relaxed only where that promised a gain, the best other state lies 0.8 meV per Pu higher.", "The electrons with a U may settle in several states, and this is the lowest that a search found in this cell. The orbitals with a U have less symmetry than the starting structure, and the atoms were free to follow. An order of f orbitals can distort a crystal far more here than it really does.", "The ground state's Fermi level lies about 0.3 eV below a gap of about 0.5 eV, with 1 hole between them for every 15 atoms. It is a half-metal, with its gap in the minority spin. The polarisation's average reaches an edge of that gap, so the polarisation isn't a half-metal's 100% in the other spin, and the crystal may only be near one.", "The crystal comes out as a metal with its U, which suits insulators: a U favours moments, and an order of charges or orbitals that would open a gap can be missed."]}}